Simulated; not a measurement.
{"formula": "ZrS2", "space_group": "P-3m1", "property": "the optical frequencies, with the atoms that move in each", "method": {"name": "lattice dynamics at Γ, starting from the crystal as relaxed in LDA", "program": "our DFT code", "run_in": "LDA", "as_run": ["Our DFT code calculated the vibrations at Γ by perturbation theory in LDA, for the relaxed crystal."], "in_general": "The harmonic frequencies at the zone centre of the primitive cell are calculated in the ground state's own method and magnetic order, for a metal or an insulator. They leave out the longitudinal shift, anharmonicity and the rest of the zone, so they can't show that a crystal is stable. Against 15 or more crystals' measurements, r²SCAN's and HSE06's highest frequency was typically 2 or 3% off, more if soft. Our DFT code gives the force constants, or VASP the forces on displaced atoms, from which our own scripts take them. The scripts impose the crystal's symmetry and the acoustic sum rule, and find the modes."}, "notes": ["Our DFT code calculated the vibrations at Γ by perturbation theory in LDA, for the relaxed crystal."], "structure": {"cell": {"a": 3.595, "c": 5.653}, "sites": [["Zr", "1a", 0, 0, 0], ["S", "2d", "1/3", "2/3", 0.2568]], "relaxed_in": "LDA", "starting_structure": "a calculated one from the Materials Project"}, "values": {"lowest_optical_vibration_at_Γ_in_cm⁻¹": 165, "highest_vibration_at_Γ_without_the_longitudinal_shift_in_cm⁻¹": 326}, "notes_on_the_results": {"notes": ["Optical vibrations at Γ in cm⁻¹, each with the element that has the largest share of its kinetic energy: 165 (×2, 59% S), 255 (×2, 100% S), 321 (100% S), 326 (59% S). In a polar crystal these are the transverse frequencies.", "Each element's frequency in cm⁻¹, if one of its atoms moved in every primitive cell, all in step, with the other atoms held, as a root mean square over sites and directions: Zr 149 and S 234. That leaves out the forces between an atom and its own copies, the nearest 3.6 Å away, so an atom that moved alone could be far faster. The root mean square of all the frequencies at Γ, with the three acoustic ones as zero, is 209 cm⁻¹."]}, "run_times": {"this_calculation": ["Our DFT code, LDA DFPT Γ-point phonons with their ground state (3 atoms, 450 k-points): 9 s on 4 vCPUs (AMD EPYC)."]}}